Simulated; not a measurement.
{"formula": "VMoRu", "space_group": "P4/nmm", "property": "optical response and colour of a metal", "method": {"name": "r²SCAN", "program": "dft", "known_error": "In our tests on 21 metals, its reflectance near 633 nm missed the measured one by 4 percentage points in the median, but by 19 to 28 in copper, TiN and AuAl₂, and in an earlier test by 38 in VN."}, "notes": ["The spectrum is that of independent particles, without local fields or spin–orbit coupling. The free electrons' damping isn't calculated, but taken as 0.1 eV. The transitions between bands are smeared by 0.1 eV, and their lifetimes, which would smooth peaks and dips, are left out.", "A reflectance is a flat surface's at normal incidence, and the colour is that of its mirror reflection in daylight. They and ε are means over polarisations. The film is free-standing and has that mean ε, and the sunlight is AM1.5G. The sphere is far smaller than the wavelength, and a value for a range is a mean over photon energy.", "The lowest plasmon is taken as the first energy at which ε₁ rises through zero with an ε₂ under 2, or under 5 if that zero is sharp. The strongest peak of energy loss can lie far higher. Over 8 eV ε₁ often grazes zero, so the plasmon can be many eV wide, and another zero could have counted. Its energy hasn't been tested against measurement."], "values": {"unscreened_plasma_energy_of_free_electrons_eV": 4.89, "least_unscreened_plasma_energy_over_polarisations_eV": 4.38, "polarisation_of_plasmon_and_onset": "across c", "lowest_plasmon_eV": 10.93, "interband_onset_eV": null, "reflectance_percent": {"450 nm": 65, "550 nm": 65, "633 nm": 67, "650 nm": 68}, "permittivity_at_633_nm": {"ε1": -6.1, "ε2": 43}, "interband_ε2": {"0.5 eV": 53, "0.75 eV": 66, "1 eV": 72, "1.25 eV": 54, "1.5 eV": 64, "2 eV": 41, "3 eV": 29, "5 eV": 14}, "plasmonic_quality_−ε1/ε2_at_633_nm": 0.14, "colour_CIELAB": {"L*": 85, "a*": 1, "b*": 1, "C*": 1}, "sunlight_absorbed_by_an_opaque_piece_percent": 32, "daylight_through_a_10_nm_film_percent": 10, "width_of_hyperbolic_range_eV": 0.0, "absorption_of_a_small_sphere_in_water_um2_per_um3": {"400 to 700 nm": 7.4, "700 to 1350 nm": 2.3}, "mean_interband_ε2_from_800_to_2500_nm": 63}, "structure": {"origin_choice": 2, "cell": {"a": 3.032, "c": 9.271}, "sites": [["V", "2c", 0.25, 0.25, 0.2424], ["Mo", "2c", 0.25, 0.25, 0.5828], ["Ru", "2c", 0.25, 0.25, 0.8994]], "relaxed_in": "r²SCAN", "starting_structure": "a calculated one from the Alexandria database"}, "ground_state": {"method": "r²SCAN", "program": "dft", "energy_above_hull_meV_per_atom": 85, "magnetic_order": "none"}, "notes_on_the_results": {"notes": ["The free electrons' plasma energy is 4.89 eV (5.1 across c and 4.4 along c). The plasmon is given for light polarised across c, where the crystal conducts best. That polarisation's ε₁ first rises through zero at 0.64 eV, but with an ε₂ of 81 that is too damped to count as a plasmon. The lowest zero that is sharp, or has little loss, is the plasmon at 10.93 eV.", "Up to 8 eV, the mean ε₂ of the transitions between bands has a local peak of 73 at 0.9 eV. For light polarised across c, the ε₂ of the transitions between bands is already over 1 at 0.3 eV, the lowest energy that is looked at, so no onset is given. A clear window, in which it stays under 1 just above the plasmon, is looked for only where the plasmon lies under 5 eV.", "At 633 nm, by axis, ε is −10 + 47i across c and 2.3 + 35i along c. Depending on the polarisation, it reflects 70% across c and 61% along c, a contrast of 9 points.", "The absorption of a small sphere of it in water has no strong, clear peak between 0.5 and 5 eV, but rises to 32 μm² per μm³ by 5 eV. The sphere's plasmon needs ε₁ near −3.5 and a small ε₂.", "From 1.90 eV to 2.44 eV, ε₁ is negative for one polarisation and positive for another, and that is the widest of several such stretches. But to count as hyperbolic it has to be larger in size than ε₂ in both, and no such range is 0.05 eV wide. Within that stretch it comes nearest at 2.08 eV, where ε is −10 + 42i across c and 4.5 + 36i along c."]}, "run_times": {"this_property": ["r²SCAN single point with independent-particle optics (6 atoms, 726 k-points, 363-point k-mesh for the optics, 101 bands, k·p interpolation between the k-points): 44 s on 4 vCPUs (AMD EPYC)."]}}